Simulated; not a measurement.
{"formula": "IrPtGe", "space_group": "F-43m", "property": "Bader charges", "method": {"name": "r²SCAN, with Bader's analysis of the density", "program": "our DFT code", "known_error": "In our tests on over 100 crystals, our DFT code's and VASP's mean charges of an element differed by 0.01 e in the median, and by about 0.3 e at most, in perchlorates, where our DFT code's match a calculation with all the electrons."}, "notes": ["A Bader charge is not an oxidation state: in a salt it's usually smaller, and in an alloy it also counts how the atoms share the space.", "Our own script averages the atoms' charges, and gives any maximum of the density on a bond between two like atoms of a non-metal or metalloid to those atoms.", "Electrons between the atoms, as in an electride, count as an atom's unless the density has a maximum there.", "The values leave out spin–orbit coupling."], "structure": {"cell": {"a": 5.768}, "sites": [["Ir", "4a", 0, 0, 0], ["Pt", "4b", 0.5, 0.5, 0.5], ["Ge", "4c", 0.25, 0.25, 0.25]], "relaxed_in": "r²SCAN", "starting_structure": "a calculated one from the Open Quantum Materials Database"}, "values": {"mean_charges_e": {"Ir": -0.38, "Pt": -0.47, "Ge": 0.86}, "mean_basin_volumes_Å3": {"Ir": 18.8, "Pt": 18.8, "Ge": 10.4}}, "ground_state": {"method": "r²SCAN", "program": "our DFT code", "energy_above_hull_meV_per_atom": 50, "magnetic_order": "none"}, "run_times": {"this_property": ["Our DFT code, r²SCAN single point with Bader charges (3 atoms, 16×16×16 k-mesh): 9 s on 4 vCPUs (AMD EPYC)."]}}